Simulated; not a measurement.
{"formula": "PtTi3N2", "space_group": "P6_3/mmc", "property": "optical response and colour of a metal", "method": {"name": "r²SCAN", "program": "dft", "known_error": "In our tests on 21 metals, its reflectance near 633 nm missed the measured one by 4 percentage points in the median, but by 19 to 28 in copper, TiN and AuAl₂, and in an earlier test by 38 in VN."}, "notes": ["The spectrum is that of independent particles, without local fields or spin–orbit coupling. The free electrons' damping isn't calculated, but taken as 0.1 eV. The transitions between bands are smeared by 0.1 eV, and their lifetimes, which would smooth peaks and dips, are left out.", "A reflectance is a flat surface's at normal incidence, and the colour is that of its mirror reflection in daylight. They and ε are means over polarisations. The film is free-standing and has that mean ε, and the sunlight is AM1.5G. The sphere is far smaller than the wavelength, and a value for a range is a mean over photon energy. The dip is the lowest clear local minimum from 390 to 750 nm, and its place is only rough.", "The lowest plasmon is taken as the first energy at which ε₁ rises through zero with an ε₂ under 2, or under 5 if that zero is sharp. The strongest peak of energy loss can lie far higher. Over 8 eV ε₁ often grazes zero, so the plasmon can be many eV wide, and another zero could have counted. Its energy hasn't been tested against measurement."], "structure": {"cell": {"a": 2.992, "c": 18.012}, "sites": [["Pt", "2b", 0, 0, 0.25], ["Ti", "2a", 0, 0, 0], ["Ti", "4f", "1/3", "2/3", 0.1314], ["N", "4f", "1/3", "2/3", 0.5696]], "relaxed_in": "r²SCAN", "starting_structure": "a calculated one, made by putting other elements into a structure from the Materials Project or the Crystallography Open Database and relaxing it with the learned potential PET-OMat"}, "values": {"unscreened_plasma_energy_of_free_electrons_eV": 3.9, "least_unscreened_plasma_energy_over_polarisations_eV": 3.3, "polarisation_of_plasmon_and_onset": "across c", "lowest_plasmon_eV": 12.83, "interband_onset_eV": null, "reflectance_percent": {"450 nm": 57, "550 nm": 57, "633 nm": 59, "650 nm": 61}, "permittivity_at_633_nm": {"ε1": -6.1, "ε2": 18}, "dip_in_reflectance": {"wavelength_nm": 510, "reflectance_percent": 53}, "interband_ε2": {"0.5 eV": 87, "0.75 eV": 66, "1 eV": 48, "1.25 eV": 38, "1.5 eV": 28, "2 eV": 17, "3 eV": 10, "5 eV": 9.0}, "plasmonic_quality_−ε1/ε2_at_633_nm": 0.35, "colour_CIELAB": {"L*": 79, "a*": 2, "b*": -1, "C*": 2}, "sunlight_absorbed_by_an_opaque_piece_percent": 37, "daylight_through_a_10_nm_film_percent": 25, "width_of_hyperbolic_range_eV": 0.0, "absorption_of_a_small_sphere_in_water_um2_per_um3": {"400 to 700 nm": 18, "700 to 1350 nm": 4.4}, "mean_interband_ε2_from_800_to_2500_nm": 51}, "ground_state": {"method": "r²SCAN", "program": "dft", "energy_above_hull_meV_per_atom": 52, "magnetic_order": "none"}, "notes_on_the_results": {"notes": ["The free electrons' plasma energy is 3.90 eV (4.2 across c and 3.3 along c). The plasmon is given for light polarised across c, where the crystal conducts best. That polarisation's ε₁ first rises through zero at 4.28 eV, but with an ε₂ of 8.4 that is too damped to count as a plasmon. The lowest zero that is sharp, or has little loss, is the plasmon at 12.83 eV.", "For light polarised across c, the ε₂ of the transitions between bands is already over 1 at 0.3 eV, the lowest energy that is looked at, so no onset is given. A clear window, in which it stays under 1 just above the plasmon, is looked for only where the plasmon lies under 5 eV.", "At 633 nm, depending on the polarisation, it reflects 57% across c and 63% along c, a contrast of 6 points.", "The absorption of a small sphere of it in water has no strong, clear peak between 0.5 and 5 eV, but rises to 49 μm² per μm³ by 5 eV. The sphere's plasmon needs ε₁ near −3.5 and a small ε₂.", "From 3.31 eV to 4.28 eV, ε₁ is negative for one polarisation and positive for another, and that is the widest of several such stretches. But to count as hyperbolic it has to be larger in size than ε₂ in both, and no such range is 0.05 eV wide. Within that stretch it comes nearest at 3.60 eV, where ε is −1.4 + 9.6i across c and 0.92 + 5.5i along c."]}, "run_times": {"this_property": ["r²SCAN single point with independent-particle optics (12 atoms, 675 k-points, 154 bands, k·p interpolation between the k-points): 94 s on 4 vCPUs (AMD EPYC)."]}}